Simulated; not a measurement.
{"property": "XPS core-level shifts at a defect", "host": "wurtzite GaN", "formula": "GaN", "space_group": "P6_3mc", "defect": "Zn on a site of Ga next to an interstitial Li", "symbol": "Zn_Ga–Li_i(0)", "charge": 0, "series": ["Core-level shifts of Li in wurtzite GaN", "Core-level shifts of Zn in wurtzite GaN", "Core-level shifts of the host's atoms around a guest on a site of Ga next to an interstitial Li in wurtzite GaN"], "method": "Every value is calculated by DFT, and not measured, in the plane-wave PAW program VASP 6.6.1. The cell has 156 sites, on a lattice from r²SCAN in our DFT code, with one mean-value k-point, a cutoff of 410 eV, a finer grid for the density than usual and the PAW files Ga_d_GW, Li_GW, N and Zn. The start is the lowest state of this charge in an earlier search of many sites, shapes and spins, in r²SCAN and HSE06. Its relaxation is in the meta-GGA r²SCAN, as a closed shell. That state's bonds, charges and core levels are used to choose at most three atoms, within 5.5 Å of the defect. On that structure, r²SCAN, the screened hybrid HSE06 and the GGA PBEsol give each one's binding energy as the difference of two total energies (ΔSCF), without and with a whole core hole. Its electron leaves the cell, the valence electrons relax, and the atoms and the other core electrons are held. The hole has no spin, and there is no spin–orbit coupling. Such an energy holds a constant of the PAW file, so only its shift is given, from a reference in the same supercell. Our own code aligns each cell with the perfect one by its far atoms' core levels, and takes out the potential of a charged defect's images, as Kumagai and Oba's point charges (Phys. Rev. B 89, 195205) in the crystal's calculated static permittivity. Bader charges are from critic2, with the smooth valence density summed in the whole density's basins, so they can differ from all-electron ones. The warm-ups start from neutral atoms' density, which in a charged cell draws a harmless warning from VASP's mixer (BRMIX).", "definitions": "A positive shift is to a higher binding energy. It's that between two peaks of one sample, with one Fermi level, in the limit of few defects. A defect that moves the Fermi level also moves all the peaks together, which isn't counted. A charged defect's own potential is counted, with no screening by free carriers or by a nearby defect of the other sign. The initial-state part is from the Kohn–Sham core level in the ground state, and the screening part is the rest, which is negative where the electrons screen the hole better than at the reference. The final state is the one that an SCF with a closed shell reached, and there are no satellites, widths or intensities. Few atoms lie beside a dilute defect, so a shift doesn't show that its peak could be seen. A small v is a vacancy.", "lab_check": "This method missed its lab check, whose mark was a mean miss of 25%. On 36 shifts of a host's atom with one or two known bonds changed, r²SCAN's mean miss was 0.63 eV, or 56% of the measured shifts' mean size (59% in HSE06 and 52% in PBEsol). Of the 34 that were measured at 0.3 eV or more, it gave 33 the right sign and 1 almost no shift, but it gave the smaller shift of Si–H in silicon the wrong sign. All are lines of O, C, Si, Ge or As, so no metal's line was checked, and none was measured at a lone defect in a bulk crystal. They are of the same bond at a surface, at an interface or in a film, where its strain, screening and charge differ. Our shift was too large in 13 of the 14 where our defect was charged (mostly O–H), and too small in 15 of the 22 where it was neutral. On 6 shifts between two forms of a guest, mostly in heavily doped or implanted samples, r²SCAN's mean miss was 2.55 eV (89%), with every sign right. Most of that miss is from two shifts in SiO₂ between forms of opposite charge, which it made about 2.5 times too large.", "known_error": "In our tests in r²SCAN, a cell about twice as large moved 35 shifts at 16 charged defects by a mean 0.02 eV (1.5% of their mean size) and at most 0.08, and 12 shifts at 6 neutral ones by a mean 0.04 eV (6%) and at most 0.15, at a deep defect in silicon. A cutoff of 600 eV with harder PAW files for the light elements moved 20 shifts by a mean 0.01 eV (0.7%). Like atoms' core levels in the perfect cells differ by up to 0.04 eV, and mostly by under 0.01, so a shift of under 0.1 eV means little. Searching 61 defects again, with three times the random moves, found a lower state at 7 of their 183 stable charges (4%).", "lines": [{"line": "Li 1s", "atom": "Li1", "which": "the defect's own Li", "neighbours_in_r²SCAN": "5 N at 1.93 to 2.50 Å, 1 Zn at 2.24 Å and 5 Ga at 2.32 to 2.50 Å", "Bader_charge_in_r²SCAN_e": 0.81, "against": "the line of Li_Ga(-2) in the same crystal", "shift_eV": {"r²SCAN": 3.42, "HSE06": 3.47, "PBEsol": 3.2}, "agreement_between_methods": "The three methods agree on the sign. They span 0.27 eV, or 8% of their mean size.", "parts_in_r²SCAN_eV": {"initial_state": 3.85, "screening": -0.43}, "alignment_and_images_included_in_r²SCAN_eV": 0.72, "reference_sites_in_r²SCAN": [{"neighbours": "4 N at 2.03 to 2.04 Å", "Bader_charge_e": 0.83}]}, {"line": "Zn 2p", "atom": "Zn2", "which": "the defect's own Zn", "neighbours_in_r²SCAN": "4 N at 1.93 to 2.11 Å and 1 Li at 2.24 Å", "Bader_charge_in_r²SCAN_e": 1.06, "against": "the line of Zn_Ga(-1) in the same crystal", "shift_eV": {"r²SCAN": 0.8, "HSE06": 0.81, "PBEsol": 0.77}, "agreement_between_methods": "The three methods agree on the sign. They span 0.04 eV, or 5% of their mean size.", "parts_in_r²SCAN_eV": {"initial_state": 0.86, "screening": -0.06}, "alignment_and_images_included_in_r²SCAN_eV": 0.34, "reference_sites_in_r²SCAN": [{"neighbours": "4 N at 2.02 Å", "Bader_charge_e": 1.1}]}, {"line": "N 1s", "atom": "N4", "which": "the N whose bonds the defect changes most, or one of several such, which is on or near a site of its own, 1.9 Å from the nearest part of the defect", "neighbours_in_r²SCAN": "1 Li at 1.93 Å, 3 Ga at 1.93 to 1.95 Å and 1 Zn at 2.11 Å", "Bader_charge_in_r²SCAN_e": -1.65, "against": "the line of N in the perfect crystal", "shift_eV": {"r²SCAN": -0.26, "HSE06": -0.27, "PBEsol": -0.24}, "agreement_between_methods": "The three methods agree on the sign. They span 0.03 eV, or 12% of their mean size.", "parts_in_r²SCAN_eV": {"initial_state": -0.23, "screening": -0.03}, "alignment_and_images_included_in_r²SCAN_eV": -0.03, "reference_sites_in_r²SCAN": [{"neighbours": "4 Ga at 1.95 Å", "Bader_charge_e": -1.61}]}], "structure_in_r²SCAN": {"shape": "One Li lies between the sites, with 5 N at 1.93 to 2.50 Å, 1 Zn at 2.24 Å and 5 Ga at 2.32 to 2.50 Å. One Zn lies on a 4-fold site of Ga, with 4 N at 1.93 to 2.11 Å and 1 Li at 2.24 Å. Those two atoms are 2.24 Å apart.", "largest_force_eV_per_Å": 0.02, "triplet_above_the_closed_shell_at_this_structure_and_k_point_eV": 3.1, "nearest_and_most_shifted_atoms": {"columns": "atom, x, y and z (Å from the defect's middle), Bader charge (e), and initial-state shift (eV; Ga 2p, Li 1s, N 1s and Zn 2p) from its own site in the perfect crystal, or for one of the defect's own atoms from its reference", "rows": ["Li1 0.818 -0.472 0.601 +0.81 +3.85", "Zn2 -0.817 0.472 -0.601 +1.06 +0.86", "N3 -2.409 1.389 -1.195 -1.60 -0.46", "N4 -0.663 0.384 1.502 -1.65 -0.23", "N5 2.459 0.385 1.423 -1.66 +0.22", "N6 0.895 -2.323 1.423 -1.66 +0.22", "N7 -0.664 -1.487 -1.138 -1.61 -0.29", "N8 0.957 1.319 -1.138 -1.61 -0.29", "Ga9 0.897 -2.462 -0.585 +1.57 +0.18", "Ga10 2.582 0.454 -0.585 +1.57 +0.18", "Ga11 -0.754 -1.457 2.145 +1.58 +0.12", "Ga12 0.886 1.381 2.148 +1.58 +0.12", "Ga13 2.533 -1.463 2.125 +1.59 +0.23", "N14 2.486 -1.436 -1.133 -1.62 +0.15", "Ga15 -2.305 1.331 -3.109 +1.62 -0.17", "Ga16 -2.305 3.169 -0.511 +1.62 -0.18"]}, "references": {"Li_Ga(-2)": "One Li lies on a 4-fold site of Ga, with 4 N at 2.03 to 2.04 Å.", "Zn_Ga(-1)": "One Zn lies on a 4-fold site of Ga, with 4 N at 2.02 Å."}, "primitive_cell_Å": ["3.1839 0.0000 0.0000", "-1.5920 2.7574 0.0000", "0.0000 0.0000 5.1846"], "supercell_matrix": [[3, -1, 1], [-2, -3, 2], [1, -2, -2]], "nearest_image_Å": 12.6}, "run_times": ["r²SCAN relaxation in VASP, with core levels and a triplet's single point, 3 runs (156 to 157 atoms): 846 to 1,644 s each on 16 vCPUs (AMD EPYC, Intel Xeon).", "r²SCAN relaxation of the perfect cell in VASP, with core levels (156 atoms): 701 s on 16 vCPUs (AMD EPYC).", "r²SCAN single point in VASP, and its Bader charges in critic2, 4 runs (156 to 157 atoms): 462 to 605 s each on 16 vCPUs (AMD EPYC, Intel Xeon).", "r²SCAN single points without a core hole and with each, in VASP, from a semilocal warm-up, 4 runs (156 to 157 atoms): 970 to 1,443 s each on 16 vCPUs (AMD EPYC).", "HSE06 single point without a core hole, in VASP, from a semilocal warm-up, 4 runs (156 to 157 atoms): 2,467 to 3,015 s each on 16 vCPUs (AMD EPYC).", "HSE06 single point with a core hole, in VASP, from a semilocal warm-up, 6 runs (156 to 157 atoms): 1,786 to 2,758 s each on 16 vCPUs (AMD EPYC, Intel Xeon).", "PBEsol single points without a core hole and with each, in VASP, from a semilocal warm-up, 4 runs (156 to 157 atoms): 486 to 915 s each on 16 vCPUs (AMD EPYC).", "PBEsol single point without a core hole, in VASP, from a semilocal warm-up (156 atoms): 181 s on 16 vCPUs (Intel Xeon)."]}